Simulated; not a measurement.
{"fragment": "Ti(N(CH3)2)4", "formula": "TiC8H24N4", "covered_by": "Si*, 16 in the cell, or 8.8 a nm²", "face": "C54-TiSi₂(111)", "about": "Part of a network of reactions for the thermal atomic layer deposition of TiSi2 on itself. The slab was cut from the crystal at rev-vdW-DF2's lattice (a = 4.805, b = 8.267, c = 8.541 Å), and is 6.9 Å thick, with its lowest 42% of atoms held and Si outermost. In rev-vdW-DF2 it had the lowest surface energy of 26 endings of 9 low-index faces that aren't polar, each in its smallest cell, at chemical potentials midway between those of the film's equilibria with its two neighbouring solids. In rev-vdW-DF2's tests of this slab with Cl, CO and an adatom, a finer k-mesh than the energies' moved an energy of adsorption by up to 0.01 eV (1.1%), a wider cell (where the site was the same) by 0.006 eV (0.5%), and more held layers by 0.04 eV (3.5%), where the percentages are of those energies' mean size. The film is taken to be this form of the crystal, though it may grow in another, or be amorphous.", "method": "Plane-wave PAW DFT in our DFT code. rev-vdW-DF2 made the structures and vibrations, from starts that learned potentials proposed, and r²SCAN+rVV10, optB88-vdW and RPBE are single points on those structures. optB88-vdW is close kin to rev-vdW-DF2, so their agreement shows little. RPBE has no dispersion, so it binds large fragments too weakly, to the slab and to each other. A star marks what is adsorbed. Energies are electronic, with no zero-point energy unless they say so. PET-MAD ran with D3 dispersion. The slab is Ti32Si64, with its lowest 40 atoms held, in a cell of 1.82 nm² by 27.5 Å, with a dipole correction. Its k-mesh is 2×2 shifted for structures and 2×2 shifted for energies, which are extrapolated from a Gaussian smearing of 0.2 eV. Each energy had a search for lower electronic states. rev-vdW-DF2's also tested for a magnet, and the other methods have spin only where it found one. In a bond or a structure the slab's atoms are marked (s) and the layer's (l), and z is from the slab's highest atom under the layer alone. Atoms count as bonded within 1.22 times the sum of their covalent radii plus 0.1 Å, and hollows of different stacking aren't told apart. Wavenumbers are with the slab held still, so by the reduced mass the stretch of a bond to one of its atoms is too low, by up to about half where that atom is much the lighter. The layer is held still too, so the stretch of a heavy atom's bond to one of its light atoms can be several times too low. The layer serves as the surface. Its atoms stay near their places in the lowest arrangement found in which all touch the slab, and none of the slab's moves by over about 1.8 Å. Each energy is taken against that layer alone. Whatever the equation names is added to the whole layer. Whether such a layer would form, or last at a process's temperature, isn't tested here.", "the_layer_alone_in_rev-vdW-DF2": {"copies_by_their_bonds": {"Si to 2 Si and 1 Ti": 7, "Si to 4 Si and 2 Ti": 5, "Si to 2 Si and 2 Ti": 2, "Si to 3 Si and 2 Ti": 1, "Si to 1 Si and 1 Ti": 1}, "contacts_of_bonding_length_between_copies": {"Si–Si": 14}, "it_rebuilds_the_face": "It moves atoms of the slab by up to about 1.2 Å."}, "known_errors": ["Against 9 binding energies of H, O and small molecules on Ru, Rh and Ir, derived from measurements, the mean absolute error was 0.33 eV (29% of the mean size) in rev-vdW-DF2, 0.49 (43%) in r²SCAN+rVV10, 0.33 (29%) in optB88-vdW and 0.29 (25%) in RPBE. In rev-vdW-DF2, all of them were too strong. RPBE's error is mostly that of NH₃ and two alkanes, which it binds too weakly or not at all. In rev-vdW-DF2, 7 differences between them of over 0.2 eV (0.61 on average) were 25% off, and 100% had the right sign. So rev-vdW-DF2 missed our pass mark (0.2 eV and 25%, with differences under 50% off and 85% right in sign). Trends between faces are barely tested. No measured case had a halogen, a precursor or a large ligand, or was on Mo or a compound.", "In all 26 whole reactions that were checked against tabulated enthalpies (of metal halides, carbonyls and RuO₄), all four methods put the way from the gaseous precursor to the film too far uphill, by a mean 1.6 to 1.9 eV a molecule (47% to 57% of the mean size). Their spread doesn't show this error, and how it's shared among the steps is unknown.", "That check is of clean faces. Among spectators only two values were checked, water's binding among O on Ru and CO's barrier to burning among O on Rh (with 0.44 of a layer, against the measured 0.5), and the mean absolute error was 0.18 eV (20% of the mean size) in rev-vdW-DF2, 0.33 (37%) in r²SCAN+rVV10, 0.18 (21%) in optB88-vdW and 0.27 (30%) in RPBE. These are too few for a pass.", "A lower arrangement may exist. A fragment that is no step's reactant has seldom had such a start.", "Of 161 random states and tops on covered faces, a search twice as long from another seed found one lower by over 0.1 eV for 29 (18%), by 1.12 eV at most, and only a higher one for 25. It found one for 1 of the 2 that had none.", "In 14 random cases with no spin in the narrower cells, VASP's r²SCAN+rVV10 gave the saddles' heights over their two ends within 0.008 eV of this program's on average (1.0% of their mean size), and 0.04 eV at worst."], "search": "The learned potential PET-MAD relaxed 112 starts, and then 96 changes to the lowest. The starts brought the free molecule down onto the layer, so a lower form may lie behind a barrier. Another learned potential relaxed the lowest again, with more starts. DFT relaxed 4 of the proposed structures.", "reaction": "Ti(N(CH3)2)4(g) → Ti(N(CH3)2)4*", "its_energy_eV": {"covered": {"rev-vdW-DF2": -1.67, "r²SCAN+rVV10": -1.89, "optB88-vdW": -1.8, "RPBE": 0.17, "range": "2.06 eV, 149% of their mean size (0.22 eV without RPBE)", "signs": "differ, but only by RPBE's"}, "clean": {"rev-vdW-DF2": -1.86, "r²SCAN+rVV10": -2.03, "optB88-vdW": -1.98, "RPBE": 0.38}}, "rise_from_the_clean_face_eV": {"rev-vdW-DF2": 0.18, "r²SCAN+rVV10": 0.14, "optB88-vdW": 0.18, "RPBE": -0.21, "range": "0.39 eV, 220% of their mean size (0.04 eV without RPBE)", "signs": "differ, but only by RPBE's"}, "in_rev-vdW-DF2": {"bonded": "Ti to 1 Si; N to 1 Si", "bonded_on_the_clean_face": "Ti to 2 Si and 1 Ti; N to 1 Si (×2)", "bonds_to_the_slab_Å": {"Ti1–Si(l)": [2.82], "N33–Si(l)": [1.89]}, "own_bonds_Å": {"Ti1–N6": 1.9, "C2–N6": 1.45, "N6–C7": 1.45, "Ti1–N15": 1.95, "C11–N15": 1.45, "N15–C16": 1.45, "Ti1–N24": 1.91, "C20–N24": 1.45, "N24–C25": 1.45, "Ti1–N33": 2.21, "C29–N33": 1.49, "N33–C34": 1.49}, "bader_charge_e": -0.09, "bader_charges_e": {"Ti1": 1.9, "C2": 0.32, "N6": -1.1, "C7": 0.34, "C11": 0.34, "N15": -1.1, "C16": 0.35, "C20": 0.33, "N24": -1.11, "C25": 0.33, "C29": 0.28, "N33": -1.36, "C34": 0.25}, "work_function_eV": {"the_layer_alone": 4.85, "with_it": 3.82}, "structure_Å": "Ti1 0.00 0.00 4.12; C2 0.99 2.61 3.44; H3 1.83 1.93 3.22; H4 1.34 3.37 4.17; H5 0.75 3.14 2.49; N6 -0.16 1.88 3.94; C7 -1.31 2.74 4.18; H8 -2.17 2.16 4.53; H9 -1.07 3.52 4.93; H10 -1.60 3.26 3.24; C11 0.72 -1.36 6.71; H12 1.70 -1.87 6.85; H13 0.02 -2.08 6.27; H14 0.35 -1.09 7.72; N15 0.84 -0.18 5.87; C16 1.67 0.83 6.50; H17 1.74 1.73 5.88; H18 2.70 0.46 6.69; H19 1.25 1.12 7.49; C20 -2.29 -2.00 3.93; H21 -1.75 -2.34 3.04; H22 -2.35 -2.84 4.65; H23 -3.33 -1.76 3.61; N24 -1.66 -0.84 4.54; C25 -2.40 -0.36 5.70; H26 -2.55 -1.18 6.44; H27 -3.40 0.00 5.40; H28 -1.86 0.46 6.20; C29 2.97 -0.74 3.57; H30 3.22 0.30 3.33; H31 3.74 -1.38 3.10; H32 3.00 -0.88 4.66; N33 1.62 -1.09 3.07; C34 1.36 -2.53 3.38; H35 2.11 -3.17 2.87; H36 1.43 -2.70 4.46; H37 0.36 -2.82 3.02; Si(l) -0.94 0.16 1.46; Si(l) 1.45 -0.82 1.20"}, "notes": ["Ti(N(CH3)2)4* is bound differently on the clean face (Ti to 2 Si and 1 Ti; N to 1 Si (×2)), so the two faces' values are of unlike states."], "run_times": ["a search for a fragment's layers with the learned potential PET-MAD (136 atoms): 6,369 s on 16 vCPUs (AMD EPYC).", "anneals by molecular dynamics, and relaxations with a learned potential, and not DFT (112 atoms): 98 s on one shared H100.", "relaxations with a learned potential, and not DFT, 2 runs (112 to 149 atoms): 3 to 44 s each on one shared H100.", "rev-vdW-DF2 relaxation of a slab in our DFT code, 8 runs (112 to 149 atoms): 106 to 1,600 s each on 16 vCPUs (AMD EPYC, Intel Xeon).", "rev-vdW-DF2 single point on a slab in our DFT code, with a search for lower electronic states, 4 runs (112 to 149 atoms): 40 to 839 s each on 16 vCPUs (AMD EPYC, Intel Xeon).", "a search for a fragment's poses with the learned potential PET-MAD (149 atoms): 2,000 s on 16 vCPUs (AMD EPYC).", "r²SCAN+rVV10 single point on a slab in our DFT code, with a search for lower electronic states, 2 runs (112 to 149 atoms): 175 to 265 s each on 16 vCPUs (AMD EPYC).", "optB88-vdW single point on a slab in our DFT code, with a search for lower electronic states, 2 runs (112 to 149 atoms): 55 to 64 s each on 16 vCPUs (AMD EPYC).", "RPBE single point on a slab in our DFT code, with a search for lower electronic states, 2 runs (112 to 149 atoms): 42 to 56 s each on 16 vCPUs (AMD EPYC, Intel Xeon).", "rev-vdW-DF2 force constants of an adsorbate by finite differences in our DFT code, 7 runs (149 atoms): 802 to 2,952 s each on 16 vCPUs (AMD EPYC, Intel Xeon)."]}